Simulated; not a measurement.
{"formula": "Hf2NiRuSb2", "space_group": "I-42d", "property": "orbital make-up of the electronic states", "method": {"name": "r²SCAN, with Löwdin's projections of the states", "program": "our DFT code", "known_error": "In our tests on 61 crystals, our DFT code and VASP agreed within 0.05 eV on a centre and 1 point on a share nine times in ten, but another choice of orbitals often changes a share by 10 to 60% of itself, and typically moves a centre by 0.1 eV, or by 0.3 for an early metal's d and 0.7 for a metal's p."}, "notes": ["Our DFT code projects the states on free atoms' orbitals, made orthogonal by Löwdin's method, and our own script averages over energy, so counts and shares are approximate.", "A shell's centre is the mean energy of the middle 80% of its filled states, over all its element's atoms, and its marks are the means around their 10% and 90% points. Its count includes its share of the bonds, so a formally empty shell has one too.", "Energies are from the valence-band top, and states are counted down to −12 eV, or −17 for Hf 5d, Sb 5s and Sb 5p. A shell may have gaps between its marks, so its centre is a mean and needn't be a level. Weight in a distant band can pull a mark far out, and the centre too.", "The shares of the highest filled and the lowest empty state are means over any states that are degenerate with them. Those within 0.3 eV can differ, since a flatter band nearby can outweigh that state.", "The rest of the states lies in shells that aren't named, such as most elements' outer s, or in no orbital, as between the atoms. Most metals' empty p shells aren't projected on, so their neighbours' counts and shares take in part of that weight.", "These states are calculated without spin–orbit coupling, which would split Hf 5d and Sb 5p."], "caution": "The crystal's structure or ground state is in some doubt; see the notes after the results.", "values": {"filled_shells": {"Hf 5d": {"electrons_per_atom": 3.0, "centre_eV": -2.42, "lower_mark_eV": -6.6, "upper_mark_eV": -0.5}, "Ni 3d": {"electrons_per_atom": 8.9, "centre_eV": -2.43, "lower_mark_eV": -3.7, "upper_mark_eV": -1.6}, "Ru 4d": {"electrons_per_atom": 7.6, "centre_eV": -2.2, "lower_mark_eV": -4.3, "upper_mark_eV": -0.8}, "Sb 5s": {"electrons_per_atom": 1.5, "centre_eV": -10.3, "lower_mark_eV": -11.0, "upper_mark_eV": -7.2}, "Sb 5p": {"electrons_per_atom": 3.6, "centre_eV": -3.75, "lower_mark_eV": -5.6, "upper_mark_eV": -1.0}}, "shares_within_0.3_eV_of_the_valence_band_top_percent": {"Hf 5d": 65, "Sb 5p": 14, "Ru 4d": 12, "Ni 3d": 2, "the rest": 6}, "shares_within_0.3_eV_of_the_conduction_band_bottom_percent": {"Hf 5d": 53, "Ni 3d": 21, "Ru 4d": 13, "Sb 5p": 10, "the rest": 3}, "shares_of_the_highest_filled_state_percent": {"Hf 5d": 67, "Sb 5p": 14, "Ru 4d": 12, "Ni 3d": 2, "the rest": 6}, "shares_of_the_lowest_empty_state_percent": {"Hf 5d": 50, "Ni 3d": 25, "Ru 4d": 13, "Sb 5p": 9, "the rest": 2}}, "structure": {"cell": {"a": 6.184, "c": 12.343}, "sites": [["Hf", "8d", 0.2479, 0.25, 0.125], ["Ni", "4a", 0, 0, 0], ["Ru", "4b", 0, 0, 0.5], ["Sb", "8d", 0.7551, 0.25, 0.125]], "relaxed_in": "r²SCAN", "starting_structure": "a calculated one from the Open Quantum Materials Database"}, "ground_state": {"method": "r²SCAN", "program": "our DFT code", "energy_above_hull_meV_per_atom": 0, "magnetic_order": "none"}, "notes_on_the_results": {"notes": ["The remaining notes are on the crystal's structure and ground state.", "Without spin–orbit coupling, a narrow gap in r²SCAN of a compound of Sb, Te, Hg or Tl can be too wide as well as too narrow."]}, "run_times": {"this_property": ["Our DFT code, r²SCAN single point with density of states (12 atoms, 6×6×6 k-mesh, 10×10×10 k-mesh for the density of states): 53 s on 16 vCPUs (AMD EPYC)."]}}